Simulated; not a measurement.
{"material": "amorphous SiO₂/largely crystalline HfO₂ with an oxide layer of 75% Lu and 25% Pm", "family": "dipole layers between amorphous silica and largely crystalline hafnia", "design": {"dopant": "Pm", "codopant": "Lu", "share": 75}, "added_cations_1e14_per_cm2": {"Lu": 5.44, "Pm": 1.81}, "method": "Learned potentials made this structure. NEP89 quenched the two films, and PET-MAD relaxed them, and then, with every mass set to 25 u, melted the middle of the stack at 5000 K, held it at 3200 K for 4.5 ps, cooled it to 1400 K in 9 ps and then to 100 K, and relaxed it. r²SCAN in our DFT code at 500 eV (PAW, Γ point, dipole correction) then relaxed it for up to 12 steps, towards 0.12 eV/Å. Atoms tagged 0 stayed where the potentials put them, and those tagged 2 moved as one body. The undoped stacks' and crystalline oxides' values were calculated beforehand in our DFT code, with the same PAW files. A threshold shift is the vacuum step of a blank, which is the same stack with a layer of HfO₂, less this stack's. The learned potential is poor for open 4f shells, so it melted La in place of Pm, and only the DFT relaxation tells the two apart. There Pm is trivalent, with its 4f electrons held in the core, so their levels are left out of the gap.", "check_against_measurements": "This method missed its check: for six elements, differences between mean shifts were 0.32 V off, where 0.25 was allowed and predicting no change gives 0.44. That supports a large change's direction, and not its size. The other quantities are unchecked. No measured shift was compared for Lu. No measured shift was compared for Pm.", "limits": "There is no silicon channel, gate metal or fixed charge, and the layer was put at the interface by hand. The potentials have no explicit long-range electrostatics. PET-MAD's energies favour large dipoles more than r²SCAN's do, so it probably exaggerates differences between layers. The slab's free faces can set its gap. The melt's height is fixed by an assumed volume for each oxide, which the added thickness mostly repeats.", "note": "This is one small glass. Its step scatters from glass to glass by 0.6 to 1.2 V, depending on the layer, so only the mean of many is a prediction. A state's shares are as our DFT code divides it among the atoms, and another division would give other shares.", "caution": "Some of these results are doubtful; see the notes after them.", "zero_of_the_shifts": "The blank only adds HfO₂ to HfO₂, which should shift nothing, yet its vacuum step lies 0.26 ± 0.05 V from that of the stack with no layer, for an unknown cause. So the zero of these shifts is unsure by about that much, and those from the blank were mostly more negative than the measured ones.", "threshold_shift_of_all_cells_V": {"mean": -0.288, "standard_error": 0.068, "cells": 128, "mean_from_the_stack_with_no_layer": -0.024}, "r2SCAN": {"vacuum_step_hafnia_less_silica_eV": -0.954, "slab_gap_eV": 3.98, "highest_filled_state_shares": {"O": 0.93, "Si": 0.0, "Hf": 0.05, "Lu": 0.01, "Pm": 0.0}, "lowest_empty_state_shares": {"O": 0.43, "Si": 0.0, "Hf": 0.56, "Lu": 0.0, "Pm": 0.01}, "threshold_shift_V": -0.631, "largest_force_left_eV_per_angstrom": 0.091, "dopants": {"Lu": {"effective_coordination_number": 5.97, "oxygen_bond_angstrom": 2.241, "share_of_its_oxygens_on_Si": 0.62, "share_of_its_oxygens_on_Hf": 0.52}, "Pm": {"effective_coordination_number": 6.29, "oxygen_bond_angstrom": 2.426, "share_of_its_oxygens_on_Si": 0.25, "share_of_its_oxygens_on_Hf": 0.75}}, "Si_O_Si_bridges": 40, "oxygens_on_one_Si": 16, "O_O_bonds": 0}, "structure_from_the_learned_potentials": {"cell_angstrom": [10.5, 10.5, 29.0], "elements": "O O Si O O O O Si O O O Si O O O Si O Si Si O O O O O O O Si O Si Si O O O Si O O Si O Si O Si O O O O Si O O Si O Si O O O O Si O O Si O O Si Si O O Si Si O Si Si O O O Hf O Hf O Hf Hf Hf Hf Hf O O O O O Hf O O O O O O O Hf O Hf O Hf O Hf O O Hf O Hf O Hf O O O Hf O O O O Hf O O O O O Hf O Hf Hf O O O Hf O Hf O O O O Hf O Hf O O O O O Lu O Lu Lu O O Lu O Pm O O O Lu O O Lu Pm O O", "tags": "01110110011110011111010011011001010100000110011000001100011110110000110111122212122222121112121122212221112212111122212212121121121111112222212111111111111111111111", "positions_angstrom": [[8.967, 6.445, 8.261], [5.064, 3.942, 13.587], [10.39, 0.488, 12.073], [5.207, 6.571, 9.932], [9.405, 0.626, 8.147], [9.666, 5.788, 12.755], [9.201, 4.878, 10.365], [9.169, 3.607, 6.392], [5.308, 5.463, 5.433], [9.514, 0.149, 13.4], [3.019, 3.404, 15.375], [8.615, 4.918, 11.85], [3.461, 9.458, 12.683], [7.286, 8.563, 8.025], [1.901, 3.538, 7.674], [3.505, 4.192, 14.002], [6.528, 5.942, 15.879], [2.028, 4.323, 9.073], [8.792, 0.02, 9.488], [2.889, 9.666, 9.939], [4.008, 9.13, 7.514], [3.578, 4.772, 9.257], [6.119, 5.39, 7.866], [0.86, 5.498, 8.934], [5.864, 7.665, 12.288], [5.685, 0.575, 11.644], [3.455, 10.267, 8.509], [0.221, 4.162, 14.708], [2.667, 10.173, 11.484], [6.698, 5.622, 6.314], [3.082, 10.198, 5.352], [7.2, 0.246, 9.531], [2.336, 0.606, 7.685], [7.841, 5.041, 16.181], [7.866, 4.524, 5.967], [9.428, 0.694, 10.814], [9.377, 0.523, 6.52], [7.292, 7.122, 5.958], [1.704, 3.716, 6.071], [3.676, 7.601, 5.218], [1.979, 0.696, 6.09], [4.968, 8.122, 14.805], [8.434, 3.493, 12.568], [3.804, 6.419, 7.398], [4.608, 0.813, 9.032], [1.918, 2.616, 11.747], [6.182, 2.631, 10.292], [8.884, 2.026, 6.068], [8.414, 7.812, 8.935], [9.402, 3.874, 7.977], [4.685, 5.792, 8.589], [0.396, 0.261, 5.943], [1.632, 3.378, 10.345], [0.517, 1.988, 12.424], [2.661, 4.949, 5.508], [9.754, 5.168, 8.882], [0.123, 4.007, 5.71], [0.788, 6.732, 14.804], [5.876, 1.077, 10.072], [7.022, 5.469, 11.828], [7.684, 7.405, 10.319], [7.172, 8.71, 6.391], [10.238, 5.665, 14.271], [2.844, 1.316, 11.508], [8.358, 9.813, 6.022], [4.127, 9.036, 5.897], [3.829, 6.07, 5.815], [2.122, 2.226, 5.514], [6.38, 6.824, 11.028], [8.836, 9.905, 14.75], [5.762, 9.239, 5.725], [9.396, 8.984, 9.429], [8.776, 0.714, 15.766], [6.752, 1.519, 15.937], [7.448, 9.708, 20.166], [3.777, 9.43, 22.247], [0.275, 5.549, 23.727], [2.024, 1.594, 23.35], [2.181, 1.462, 19.806], [7.272, 4.186, 22.257], [5.525, 6.589, 19.771], [2.025, 6.846, 23.355], [9.015, 5.596, 21.776], [7.277, 7.994, 23.782], [9.012, 0.346, 21.764], [0.274, 7.992, 23.778], [3.711, 9.744, 20.088], [0.274, 4.183, 22.253], [6.166, 0.024, 17.385], [0.262, 4.522, 20.135], [7.052, 1.658, 19.466], [5.527, 8.316, 21.966], [5.554, 5.216, 18.474], [2.023, 5.595, 21.772], [7.88, 3.482, 15.683], [1.384, 3.718, 16.499], [7.272, 2.741, 23.78], [7.274, 9.432, 22.247], [9.021, 3.07, 21.964], [8.906, 5.35, 19.628], [9.024, 8.316, 21.963], [0.273, 9.431, 22.249], [7.269, 0.299, 23.722], [7.548, 6.912, 19.912], [2.795, 8.657, 18.582], [0.259, 1.867, 19.919], [9.02, 1.595, 23.35], [5.523, 3.069, 21.966], [9.023, 0.963, 19.829], [5.526, 5.598, 21.774], [3.802, 9.006, 16.977], [8.598, 5.112, 17.623], [0.343, 10.489, 16.787], [2.181, 3.137, 18.339], [3.776, 0.296, 23.72], [2.026, 3.066, 21.961], [0.275, 2.739, 23.773], [8.883, 8.487, 19.283], [5.522, 0.346, 21.762], [3.775, 7.991, 23.778], [0.364, 2.047, 16.391], [2.025, 8.316, 21.963], [5.522, 8.342, 18.812], [5.526, 6.845, 23.36], [3.211, 6.807, 19.332], [5.646, 3.264, 19.101], [5.522, 1.592, 23.35], [10.105, 6.916, 19.107], [9.303, 10.412, 18.203], [0.266, 0.298, 23.72], [5.678, 10.464, 19.405], [3.473, 5.799, 14.21], [2.09, 5.056, 19.412], [7.409, 9.221, 14.603], [2.548, 3.652, 12.791], [10.418, 9.538, 20.218], [7.271, 5.549, 23.738], [9.023, 6.846, 23.359], [3.771, 2.738, 23.78], [3.775, 4.183, 22.254], [2.022, 0.344, 21.767], [1.273, 5.445, 17.507], [3.774, 5.548, 23.729], [7.29, 4.167, 20.154], [1.066, 9.93, 11.836], [5.59, 9.718, 13.338], [1.929, 10.491, 15.482], [5.549, 6.255, 13.998], [10.157, 7.064, 16.853], [5.654, 2.708, 17.15], [8.942, 5.915, 15.255], [6.188, 8.409, 16.667], [7.279, 1.61, 13.957], [2.589, 8.36, 14.857], [3.798, 4.146, 20.154], [10.016, 9.059, 15.445], [1.128, 8.53, 17.396], [9.318, 2.441, 14.349], [4.322, 1.598, 19.25], [8.269, 8.066, 17.405], [6.361, 2.691, 12.403], [3.632, 1.116, 16.603], [5.145, 0.701, 14.99], [1.934, 0.268, 18.28]]}, "structure_after_r2SCAN": {"cell_angstrom": [10.5, 10.5, 29.0], "elements": "O O Si O O O O Si O O O Si O O O Si O Si Si O O O O O O O Si O Si Si O O O Si O O Si O Si O Si O O O O Si O O Si O Si O O O O Si O O Si O O Si Si O O Si Si O Si Si O O O Hf O Hf O Hf Hf Hf Hf Hf O O O O O Hf O O O O O O O Hf O Hf O Hf O Hf O O Hf O Hf O Hf O O O Hf O O O O Hf O O O O O Hf O Hf Hf O O O Hf O Hf O O O O Hf O Hf O O O O O Lu O Lu Lu O O Lu O Pm O O O Lu O O Lu Pm O O", "tags": "01110110011110011111010011011001010100000110011000001100011110110000110111122212122222121112121122212221112212111122212212121121121111112222212111111111111111111111", "positions_angstrom": [[8.967, 6.445, 8.261], [4.925, 4.012, 13.502], [10.269, 0.518, 12.009], [5.164, 6.646, 9.882], [9.405, 0.626, 8.147], [9.559, 5.956, 12.577], [9.129, 4.85, 10.312], [9.169, 3.607, 6.392], [5.308, 5.463, 5.433], [9.328, 0.178, 13.272], [2.859, 3.379, 15.263], [8.518, 5.001, 11.772], [3.274, 9.441, 12.623], [7.286, 8.563, 8.025], [1.901, 3.538, 7.674], [3.36, 4.207, 13.921], [6.367, 6.044, 15.652], [2.02, 4.324, 9.069], [8.753, 0.016, 9.459], [2.837, 9.638, 9.896], [4.008, 9.13, 7.514], [3.574, 4.773, 9.266], [6.119, 5.39, 7.866], [0.86, 5.498, 8.934], [5.771, 7.753, 12.197], [5.607, 0.666, 11.572], [3.455, 10.267, 8.509], [0.109, 4.304, 14.494], [2.511, 10.16, 11.409], [6.698, 5.622, 6.314], [3.082, 10.198, 5.352], [7.16, 0.205, 9.494], [2.336, 0.606, 7.685], [7.674, 5.152, 15.948], [7.866, 4.524, 5.967], [9.344, 0.777, 10.743], [9.377, 0.523, 6.52], [7.292, 7.122, 5.958], [1.704, 3.716, 6.071], [3.676, 7.601, 5.218], [1.979, 0.696, 6.09], [4.711, 8.181, 14.663], [8.348, 3.598, 12.512], [3.804, 6.419, 7.398], [4.608, 0.813, 9.032], [1.811, 2.599, 11.689], [6.218, 2.662, 10.158], [8.884, 2.026, 6.068], [8.414, 7.812, 8.935], [9.402, 3.874, 7.977], [4.685, 5.792, 8.589], [0.396, 0.261, 5.943], [1.552, 3.356, 10.286], [0.415, 2.0, 12.382], [2.661, 4.949, 5.508], [9.754, 5.168, 8.882], [0.123, 4.007, 5.71], [0.634, 6.922, 14.61], [5.883, 1.108, 10.014], [6.911, 5.507, 11.745], [7.671, 7.428, 10.314], [7.172, 8.71, 6.391], [10.129, 5.811, 14.089], [2.718, 1.29, 11.435], [8.358, 9.813, 6.022], [4.127, 9.036, 5.897], [3.829, 6.07, 5.815], [2.122, 2.226, 5.514], [6.328, 6.892, 10.979], [8.605, 9.988, 14.613], [5.762, 9.239, 5.725], [9.386, 8.992, 9.428], [8.558, 0.808, 15.598], [6.522, 1.648, 15.728], [7.149, 9.878, 19.909], [3.461, 9.614, 21.986], [-0.04, 5.732, 23.466], [1.708, 1.777, 23.089], [1.908, 1.594, 19.548], [6.957, 4.37, 21.996], [5.218, 6.706, 19.517], [1.71, 7.029, 23.094], [8.699, 5.78, 21.514], [6.961, 8.177, 23.521], [8.697, 0.529, 21.503], [-0.041, 8.175, 23.516], [3.395, 9.964, 19.845], [-0.041, 4.366, 21.991], [5.914, 0.162, 17.157], [-0.05, 4.677, 19.886], [6.771, 1.834, 19.181], [5.212, 8.499, 21.705], [5.255, 5.383, 18.168], [1.708, 5.779, 21.51], [7.708, 3.588, 15.498], [1.191, 3.829, 16.299], [6.957, 2.924, 23.518], [6.959, 9.615, 21.986], [8.706, 3.253, 21.702], [8.609, 5.524, 19.389], [8.708, 8.499, 21.702], [-0.042, 9.614, 21.987], [6.954, 0.482, 23.46], [7.237, 7.08, 19.66], [2.598, 8.814, 18.336], [-0.014, 2.012, 19.64], [8.705, 1.779, 23.088], [5.207, 3.253, 21.704], [8.761, 1.109, 19.554], [5.21, 5.781, 21.512], [3.576, 9.242, 16.727], [8.374, 5.243, 17.406], [0.138, 10.628, 16.559], [1.908, 3.281, 18.145], [3.46, 0.48, 23.459], [1.711, 3.25, 21.699], [-0.041, 2.923, 23.511], [8.584, 8.64, 19.046], [5.206, 0.53, 21.5], [3.46, 8.174, 23.516], [0.113, 2.197, 16.158], [1.709, 8.5, 21.702], [5.171, 8.495, 18.592], [5.211, 7.028, 23.099], [2.932, 6.956, 19.087], [5.351, 3.433, 18.805], [5.207, 1.775, 23.089], [9.828, 7.089, 18.895], [9.057, 10.533, 17.955], [-0.049, 0.482, 23.459], [5.397, 10.639, 19.155], [3.249, 5.8, 14.139], [1.78, 5.22, 19.171], [7.171, 9.311, 14.477], [2.455, 3.653, 12.688], [10.114, 9.729, 19.973], [6.956, 5.733, 23.476], [8.708, 7.03, 23.098], [3.456, 2.922, 23.518], [3.459, 4.366, 21.993], [1.706, 0.527, 21.506], [0.993, 5.571, 17.268], [3.459, 5.732, 23.468], [6.962, 4.368, 19.895], [0.908, 9.928, 11.726], [5.389, 9.805, 13.219], [1.696, 10.638, 15.24], [5.302, 6.329, 13.856], [9.941, 7.218, 16.648], [5.373, 2.844, 16.871], [8.798, 6.013, 15.047], [5.951, 8.536, 16.464], [7.133, 1.696, 13.785], [2.392, 8.509, 14.753], [3.518, 4.334, 19.896], [9.778, 9.141, 15.31], [0.969, 8.638, 17.143], [9.198, 2.526, 14.242], [4.038, 1.764, 18.932], [7.999, 8.183, 17.187], [6.258, 2.823, 12.279], [3.441, 1.197, 16.395], [4.923, 0.823, 14.777], [1.69, 0.417, 18.006]]}, "notes_on_the_results": {"known_limit": "Where our DFT code holds a lanthanide's 4f shell in the core, it uses pslibrary's PAW files with an added f projector. That projector was set by agreement with VASP, so a repeat in VASP isn't wholly independent. "}, "run_times": ["melt and quench of 2 cells with the learned potential PET-MAD, 64 runs (164 atoms): 2,552 to 5,030 s each on 4 vCPUs (AMD EPYC, Intel Xeon).", "r²SCAN relaxation in our DFT code, 128 runs (164 atoms): 147 to 1,136 s each on 16 vCPUs (AMD EPYC, Intel Xeon).", "HSE06 single point in our DFT code, 4 runs (164 atoms): 464 to 1,301 s each on 16 vCPUs (AMD EPYC, Intel Xeon)."]}